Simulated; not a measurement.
{"subject": "Diffusion of one Ga adatom on W(110)", "series": ["Adatoms on W(110), in which the adatom changes", "Ga adatoms on metals' bcc (110) faces, in which the substrate's metal changes"], "substrate": "The cell has W₆₄ and one adatom, in 10.95 × 10.95 Å at 109°, and is 22.2 Å high. It was cut from the bcc crystal (a = 3.162 Å in r²SCAN+rVV10), with close-packed rows along x, and its lowest 32 atoms are held. The clean slab was relaxed in each semilocal method, also from one random shake, which found nothing lower by over 0.02 eV. No other reconstruction was tried, whatever the real face does.", "method": {"r²SCAN+rVV10": "Plane-wave PAW in the DFT code, with a cutoff of 450 eV (the middle of a smooth one), 3 × 3 k-points centred on Γ, Gaussian smearing of 0.15 eV extrapolated to zero, and a dipole correction. Sites and saddles were run without spin, unless a test of each found a lower magnetic state. Each site and saddle is converged to 0.03 eV/Å on DFT's own forces, and each saddle's DFT curvature along its path is negative or nearly zero, unless a doubt says otherwise. Forces had an SCF tolerance of 1e-6 eV an atom, which is looser than the default. Each energy had the default, and the program's search for lower electronic states.", "PBEsol": "Converged in the same way at its own lattice constant (-0.2%), with a cutoff of 420 eV. Its points began at r²SCAN+rVV10's, and it had no search of its own for other sites or paths.", "RPBE": "Converged in the same way at its own lattice constant (+1.1%), with a cutoff of 420 eV. Its points began at r²SCAN+rVV10's, and it had no search of its own for other sites or paths.", "search": "The learned potential PET-MAD-S v1.6.0, corrected to this case's 10 r²SCAN+rVV10 points, proposed the structures. From 6 unlike places it found 1 site and traced 2 paths between sites, and 2 exchanges with one surface atom, of which DFT followed the lowest if it came within about 0.6 eV of the hops. Every energy here is DFT's, but which sites a saddle joins, and the stability of each point in other directions, rest on that corrected potential. An exchange that DFT didn't follow can still end far below the adatom's lowest site.", "left_out": "The energies have no zero-point or thermal part, and no spin–orbit coupling. The cell is neutral, and the surface has no defects but those named."}, "known_errors": ["Against 87 measured barriers on flat faces, mostly of metals, r²SCAN+rVV10's median error is 26% (0.08 eV), more often too high than too low, which misses our mark of 20%. Between cases that share an adatom or a substrate and differ by over 0.1 eV, it has the right order in 169 of 186 pairs, with a mean error of 47% of the mean difference. The measurements have errors too, and those of different laboratories sometimes differ severalfold. On the 67 that all three have, the median errors are 25% in r²SCAN+rVV10, 26% in PBEsol and 19% in RPBE.", "Against 26 measured adsorption energies of metal atoms, nearly all on metals, r²SCAN+rVV10's median error is 26% (0.53 eV; always guessing the measured median gives 15%), and it binds too strongly in 21. That misses our mark of 10%.", "A harder search from other starts, begun on another potential, was made for 24 random cases of this sort. It changed none of 31 barriers by over 0.03 eV, and 2 more had a value in only one of the searches. Rearranged structures are only met by chance, and it met one over 0.1 eV below the usual search's lowest in 1 of those cases. In one its lowest site was 1.6 eV (20%) higher.", "In 15 random cases on flat metals, two more layers with a finer k-mesh and more vacuum changed barriers by a mean of 0.01 eV (2% of their mean size) and at most 0.03 eV, and adsorption energies by a mean of 0.04 eV (1% or less of their mean size) and at most 0.14 eV. In 1 case the larger cell gave no barrier. In one more the two cells' lowest sites were unlike structures, 2.8 eV apart.", "In 11 random cases on flat metals, a wider cell changed barriers by a mean of 0.01 eV (3% of their mean size) and at most 0.07 eV, and adsorption energies by a mean of 0.04 eV (1% of their mean size) and at most 0.11 eV. In one more the two cells' lowest sites were unlike structures, 1.1 eV apart."], "meanings": "An adsorption energy is from the clean slab and the free atom, and is negative where the atom binds. A barrier for hopping is the highest saddle on the lowest route that was found from the adatom's lowest site to a copy of it, less that site's energy. A structure counts as rearranged, and not as a site, if an atom of the slab has left its place, or if the adatom lies over 2 Å below where it would touch the slab from above (by covalent radii).", "energies_eV": {"barrier for hopping, in the easiest direction": {"r²SCAN+rVV10": 0.533, "PBEsol": 0.481, "RPBE": 0.402}, "adsorption energy": {"r²SCAN+rVV10": -3.91, "PBEsol": -3.874, "RPBE": -3.082}}, "agreement_between_methods": ["The barrier for hopping spans 0.131 eV among these 3 methods, or 28% of their mean size.", "The adsorption energy spans 0.828 eV among these 3 methods, or 23% of their mean size.", "They agree on the sign of each energy that more than one of them gives."], "rates_per_second": {"about": "At 25, 100, 250 and 400 °C, for crossing one copy of that saddle from the site that its barrier counts from, by transition-state theory with no tunnelling or recrossing. Every method takes r²SCAN+rVV10's prefactors, which treat the adatom alone, on a held slab, as a quantum harmonic oscillator. The prefactors haven't been checked against measurements, and an error of 0.1 eV in a barrier changes a rate 49-fold at 25 °C and 5.6-fold at 400 °C.", "hopping, in the easiest direction": {"prefactor": "3.2e12, 3.2e12, 3.2e12, 3.2e12 (from vibrations of 2.2, 4.3 and 5.6 THz at the site, and 3.4 and 5.1 THz across the saddle)", "r²SCAN+rVV10": "3.1e3, 2.0e5, 2.3e7, 3.2e8", "PBEsol": "2.4e4, 1.0e6, 7.4e7, 7.9e8", "RPBE": "5.1e5, 1.2e7, 4.2e8, 3.1e9", "fastest_over_slowest": "1.6e2, 59, 18, 9.6"}}, "routes_in_r²SCAN+rVV10": {"barrier for hopping, in the easiest direction": "Routes of this height span the whole plane. On the corrected potential one of them has 1 move, of 2.7 Å, and advances by (-2.7, 0.0) Å."}, "sites_and_saddles_in_r²SCAN+rVV10": {"lowest site": {"place": "a long bridge (the lattice's own site)", "nearest_neighbours_A": "2 W at 2.54, 2 W at 2.89", "height_over_the_clean_slab's_outermost_atom_A": 1.91, "most_displaced_atom_of_the_slab": "W, by 0.08 Å", "adatom's_Bader_charge_e": -0.12, "adatom's_Hirshfeld_moment_muB": 0.0, "change_in_the_work_function_eV": -0.11, "atoms_around_the_adatom_A": "Ga 0.00 0.00 0.00; W -0.96 -1.35 -1.92; W 0.96 1.35 -1.92; W 1.81 -1.28 -1.86; W -1.81 1.28 -1.86; W 0.00 0.00 -4.07"}, "saddle of the hop": {"energy_over_the_lowest_site_eV": 0.533, "place": "a short bridge", "nearest_neighbours_A": "2 W at 2.56", "height_over_the_clean_slab's_outermost_atom_A": 2.11, "most_displaced_atom_of_the_slab": "W, by 0.08 Å", "adatom's_Bader_charge_e": 0.0, "adatom's_Hirshfeld_moment_muB": 0.0, "change_in_the_work_function_eV": -0.17, "adatom's_rough_share_of_the_motion_along_the_path": 0.98, "atoms_around_the_adatom_A": "Ga 0.00 0.00 0.00; W 1.44 0.02 -2.12; W -1.45 -0.02 -2.12; W -0.44 -2.57 -2.09; W 0.44 2.57 -2.09; W 2.29 -2.57 -2.10; W -2.29 2.57 -2.10"}}, "clean_surface": {"work_function_eV": {"r²SCAN+rVV10": 4.98, "PBEsol": 4.91, "RPBE": 4.67}, "top_layer's_d_band_centre_from_the_Fermi_level_eV": {"r²SCAN+rVV10": {"W": 0.0}}}, "free_atom": {"moment_muB": {"r²SCAN+rVV10": 1.0, "PBEsol": 1.0, "RPBE": 1.0}}, "run_times": ["r²SCAN+rVV10 relaxation of a bulk metal in the DFT code (1 atoms): 9 s on 8 vCPUs (AMD EPYC).", "r²SCAN+rVV10 relaxation of a clean slab (64 atoms): 432 s on 16 vCPUs (AMD EPYC).", "search for sites and paths on the learned potential PET-MAD-S v1.6.0 (65 atoms): 95 s on 8 vCPUs (AMD EPYC).", "r²SCAN+rVV10 single points that steer the search in the DFT code, 2 runs (65 atoms): 12 to 22 s each on one H100.", "search for sites and paths on the learned potential PET-MAD-S v1.6.0, corrected to the DFT points so far, 2 runs (65 atoms): 130 to 454 s each on 8 vCPUs (AMD EPYC, Intel Xeon).", "r²SCAN+rVV10 points that settle a minimum, and its search for lower states, in the DFT code (65 atoms): 53 s on one H100.", "r²SCAN+rVV10 points that settle a saddle, and its search for lower states, in the DFT code (65 atoms): 57 s on one H100.", "r²SCAN+rVV10 single point of a clean slab, with the search for lower states, in the DFT code (64 atoms): 322 s on 16 vCPUs (AMD EPYC).", "r²SCAN+rVV10 states of a free atom in the DFT code (1 atoms): 423 s on 8 vCPUs (Intel Xeon).", "r²SCAN+rVV10 single points for the adatom's vibrations in the DFT code, 2 runs (65 atoms): 21 to 27 s each on one H100.", "PBEsol relaxation of a bulk metal in the DFT code (1 atoms): 8 s on 8 vCPUs (AMD EPYC).", "PBEsol relaxation of a clean slab, 2 runs (64 atoms): 22 to 196 s each on 16 vCPUs (AMD EPYC).", "PBEsol single point of a clean slab, with the search for lower states, in the DFT code (64 atoms): 198 s on 16 vCPUs (AMD EPYC).", "PBEsol states of a free atom in the DFT code (1 atoms): 41 s on 8 vCPUs (AMD EPYC).", "PBEsol points that settle a minimum, and its search for lower states, in the DFT code (65 atoms): 33 s on one H100.", "PBEsol points that settle a saddle, and its search for lower states, in the DFT code (65 atoms): 30 s on one H100.", "RPBE relaxation of a bulk metal in the DFT code (1 atoms): 7 s on 8 vCPUs (AMD EPYC).", "RPBE relaxation of a clean slab, 2 runs (64 atoms): 18 to 209 s each on 16 vCPUs (AMD EPYC).", "RPBE single point of a clean slab, with the search for lower states, in the DFT code (64 atoms): 231 s on 16 vCPUs (AMD EPYC).", "RPBE states of a free atom in the DFT code (1 atoms): 42 s on 8 vCPUs (AMD EPYC).", "RPBE points that settle a minimum, and its search for lower states, in the DFT code (65 atoms): 28 s on one H100.", "RPBE points that settle a saddle, and its search for lower states, in the DFT code (65 atoms): 31 s on one H100."]}